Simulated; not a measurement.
{"formula": "Ba4TiIr2O10", "space_group": "Cmc2_1", "property": "refractive index and optical absorption", "method": {"name": "r²SCAN by independent particles, moved to HSE06's gap, without excitons, local fields, phonons or spin–orbit coupling", "program": "dft", "known_error": "In our tests on 54 crystals with direct gaps over 1.2 eV, it missed the refractive index measured below the gap by 3% on average, while Abbe numbers were about a quarter too high, and absorption near the edge was often only half the measured."}, "notes": ["The onsets share the error of HSE06's gap. We have no test on such crystals, and in our tests on nine compounds of Pd, Pt or Ir without moments, none an oxide, fluoride or chloride, HSE06 missed the measured gap by 0.3 eV on average, either way.", "Coordinates of k are in the reciprocal axes of the conventional cell."], "caution": "Some of these results are doubtful; see the notes after them.", "structure": {"cell": {"a": 5.8, "b": 13.322, "c": 13.097}, "sites": [["Ba", "4a", 0, 0.0108, 0], ["Ba", "4a", 0, 0.214, 0.2473], ["Ba", "4a", 0, 0.281, 0.5255], ["Ba", "4a", 0, 0.4878, 0.779], ["Ti", "4a", 0, 0.386, 0.0444], ["Ir", "4a", 0, 0.1274, 0.7404], ["Ir", "4a", 0, 0.2455, 0.8856], ["O", "4a", 0, 0.0185, 0.2316], ["O", "4a", 0, 0.2137, 0.0343], ["O", "4a", 0, 0.2849, 0.7338], ["O", "4a", 0, 0.4802, 0.5352], ["O", "8b", 0.2209, 0.3554, 0.9232], ["O", "8b", 0.2362, 0.1347, 0.8551], ["O", "8b", 0.248, 0.3716, 0.1357]], "relaxed_in": "r²SCAN", "starting_structure": "a guess, made by putting other elements into another crystal's structure, and relaxing or resizing it with learned potentials"}, "values": {"refractive_index_at_long_wavelengths": 2.31, "electronic_permittivity": 5.36, "refractive_index_at_589_nm": 2.22, "refractive_index_at_589_nm_by_polarisation": {"along a": 2.02, "along b": 2.33, "along c": 2.31}, "birefringence_at_long_wavelengths": 0.207, "birefringence_at_589_nm": 0.311, "abbe_number": null, "onset_of_direct_absorption_at_1_per_μm_eV": 1.76, "onset_above_band_gap_eV": 0.11, "onset_of_direct_absorption_at_10_per_μm_eV": 3.05, "direct_absorption_at_589_nm_per_μm": 4.0, "efficiency_of_an_ideal_solar_cell_0.5_μm_thick_by_direct_absorption_percent": 22.5}, "ground_state": {"method": "r²SCAN", "program": "dft", "energy_above_hull_meV_per_atom": 0, "magnetic_order": "none"}, "notes_on_the_results": {"notes": ["Every transition is moved up by 1.06 eV, which makes the least direct gap 1.66 eV, as in HSE06. That is also its band gap, to within 0.02 eV.", "The transition across r²SCAN's least direct gap, at the zone-boundary point k = (0, 1, 0), is forbidden or nearly so: its Kane energy 2|p|²/m is under 0.01 eV. No transition at that point up to 3.0 eV higher has a mean Kane energy of 1 eV.", "The polarisations' onsets lie close together: their spread, from where one reaches 1 per μm to where all do, is 0.04 eV.", "Up to 9 eV, the mean ε₂, smoothed by 0.1 eV, has 5 peaks, of which the lowest in energy and the most prominent are 1.3 at 2.0 eV, 7.9 at 3.2 eV, 5.8 at 6.7 eV and 6.6 at 8.4 eV.", "Light of 589 nm lies above the direct gap, so the index there is the real part of a complex one, which we haven't tested and which can change fast with the wavelength. The mean index doesn't rise from 656 nm to 486, where it is 2.51 and 2.47, so it has no Abbe number.", "Sunlight (AM1.5G) offers 24.1 mA/cm² above the band gap of 1.65 eV, of which a film 500 nm thick on a mirror, with no reflection at its front, absorbs 18.2. With only the radiative loss of a perfect absorber with that gap, a film's efficiency would be 22.5%. That is as uncertain as the absorption near the edge.", "The shift exceeds the gap that it corrects, so the strength of the absorption near the edge is uncertain. If p, d or f levels of Ir form a band edge, spin–orbit coupling mixes them, which can brighten a weak or forbidden transition, though not one that parity forbids.", "The remaining notes are on the crystal's structure and ground state.", "In our tests on compounds of Rh, Ir, Pd, Pt or Au with oxygen or a halogen, so narrow a gap in r²SCAN was typically 45 to 65% narrower than HSE06's, which may itself be too wide."]}, "run_times": {"this_property": ["HSE06 single point with band energies (34 atoms, 30 k-points, bands at 6 k-points): 52 s on 32 vCPUs (AMD EPYC).", "r²SCAN single point with independent-particle optics (34 atoms, 80 k-points, 40-point k-mesh for the optics, 322 bands, k·p interpolation between the k-points): 62 s on 16 vCPUs (AMD EPYC).", "r²SCAN single point with independent-particle optics (34 atoms, 80 k-points, 1 k-point for the optics, 114 empty bands): 53 s on 16 vCPUs (AMD EPYC).", "Together these used 58 vCPU-minutes."]}}